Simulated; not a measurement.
{"formula": "La5Au", "space_group": "Cm", "property": "Mössbauer parameters", "of": {"nucleus": "197Au"}, "method": {"name": "r²SCAN", "program": "dft", "known_error": "Those of linear gold(I) were 11 to 38% too small, and those of square-planar gold(III) up to 1.9 mm/s off, most of all where the measured one is near zero. These runs use the DFT code's usual PAW data, as the ground state did."}, "notes": ["The hyperfine field rests on the calculated magnetic order, leaves out its orbital and dipolar parts, which can be as large, and isn't given as a value. It has hardly been tested at this nucleus, and may be several times off.", "Spin–orbit coupling is left out, which can move the gradients at and beside Au. In our tests it moved some heavy elements' by next to nothing, and Bi's in Bi₂Se₃ by over half.", "The gradients are those of the magnetic state, whose order, uneven filling of the orbitals or slight distortion can give a site a gradient or an asymmetry that the structure's symmetry forbids.", "The line was fitted to shifts from −1.47 to +2.45 mm/s, so one outside that range may be further off."], "caution": "The crystal's structure or ground state is in some doubt; see the notes after the results.", "values": {"sites": {"Au": {"isomer_shift_mm_per_s": null, "quadrupole_splitting_mm_per_s": 1.74, "Vzz_1e21_V_per_m2": 15.0, "asymmetry": 0.79, "Vzz_axis": "along b", "contact_hyperfine_field_T": null}}}, "structure": {"cell": {"a": 12.888, "b": 3.834, "c": 8.996, "beta": 110.59}, "sites": [["La", "2a", 0, 0, 0], ["La", "2a", 0.0235, 0, 0.4158], ["La", "2a", 0.2918, 0, 0.1494], ["La", "2a", 0.3436, 0, 0.6104], ["La", "2a", 0.6589, 0, 0.7766], ["Au", "2a", 0.6927, 0, 0.3394]], "relaxed_in": "r²SCAN", "starting_structure": "a calculated one from the Alexandria database"}, "ground_state": {"method": "r²SCAN", "program": "dft", "energy_above_hull_meV_per_atom": null, "magnetic_order": "ferromagnetic"}, "notes_on_the_results": {"notes": ["The parameters are for atoms at rest. Velocities are for the γ ray of 77.3 keV. The splitting has the sign of eQVzz, for the ground level's tabulated quadrupole moment Q of +547 mb (Stone, IAEA, INDC(NDS)-0833, 2021).", "At Au the isomer shift comes out as +6.94 mm/s.", "At Au the calculation gives a contact hyperfine field of −15.0 T, counted as positive along the crystal's net spin moment.", "The isomer shift is against a source in Pt, from the density at the nucleus by a straight line that is fitted to the measured shifts of 12 sites. It misses those by nearly a fifth of their range, so the shift isn't given as a value.", "The remaining notes are on the crystal's structure and ground state.", "DFT often gives a metal weak moments that the real one lacks, so this one's may not be real.", "We don't give the energy above the hull, which is in doubt."]}, "run_times": {"this_property": ["r²SCAN single point with electric field gradients (6 atoms, 2,112 k-points, spin-polarised): 18 min on 16 vCPUs (Intel Xeon).", "r²SCAN single point with electric field gradients on a coarser k-mesh as a check (6 atoms, 972 k-points, spin-polarised): 6.1 min on 16 vCPUs (Intel Xeon).", "Together these used 6.4 vCPU-hours."]}}